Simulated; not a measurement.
{"formula": "Au6Zn7", "space_group": "R-3m", "property": "Bader charges", "method": {"name": "r²SCAN, with Bader's analysis of the density", "program": "our DFT code", "known_error": "In our tests on over 100 crystals, our DFT code's and VASP's mean charges of an element differed by 0.01 e in the median, and by about 0.3 e at most, in perchlorates, where our DFT code's match a calculation with all the electrons."}, "notes": ["Sites are numbered by element in the order of the structure's list, and are given only where an element's atoms differ by 0.05 e or more.", "A Bader charge is not an oxidation state: in a salt it's usually smaller, and in an alloy it also counts how the atoms share the space.", "Our own script averages the atoms' charges, and gives any maximum of the density on a bond between two like atoms of a non-metal or metalloid to those atoms.", "Electrons between the atoms, as in an electride, count as an atom's unless the density has a maximum there.", "The values leave out spin–orbit coupling."], "values": {"mean_charges_e": {"Au": -0.42, "Zn": 0.36}, "charges_of_unlike_sites_e": {"Au1": -0.36, "Au2": -0.44, "Au3": -0.46, "Zn1": 0.21, "Zn2": 0.38}, "mean_basin_volumes_Å3": {"Au": 20.0, "Zn": 11.9}}, "structure": {"cell": {"a": 5.152, "c": 26.495}, "sites": [["Au", "6c", 0, 0, 0.1681], ["Au", "6c", 0, 0, 0.3381], ["Au", "6c", 0, 0, 0.4474], ["Zn", "3a", 0, 0, 0], ["Zn", "18h", 0.1672, 0.8328, 0.7466]], "relaxed_in": "r²SCAN", "starting_structure": "a calculated one from the Alexandria database"}, "ground_state": {"method": "r²SCAN", "program": "our DFT code", "energy_above_hull_meV_per_atom": 85, "magnetic_order": "none"}, "run_times": {"this_property": ["Our DFT code, r²SCAN single point with Bader charges (13 atoms, 500 k-points): 27 s on 4 vCPUs (AMD EPYC)."]}}